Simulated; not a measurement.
{"formula": "K2B12H12", "space_group": "Fm-3", "property": "band gap", "method": {"name": "HSE06, without phonons or spin–orbit coupling, but for the values that name the coupling", "program": "dft"}, "notes": ["HSE06's band edges were sought on its k-mesh, at points where the ground state's bands lie at or near their edges, and where its own levels pointed to a narrower gap. So a place that symmetry doesn't fix is usually taken from those bands, and is only rough.", "Coordinates of k are in the reciprocal axes of the conventional cell."], "structure": {"cell": {"a": 10.551}, "sites": [["K", "8c", 0.25, 0.25, 0.25], ["B", "48h", 0, 0.0837, 0.1363], ["H", "48h", 0, 0.1414, 0.2339]], "relaxed_in": "r²SCAN", "starting_structure": "a measured one from the Crystallography Open Database"}, "values": {"band_gap_eV": 6.82, "gap_type": "indirect", "valence_top_at": "near k = (1, 0.33, 0)", "conduction_bottom_at": "Γ", "least_direct_gap_eV": 6.9, "least_direct_gap_at": "Γ", "band_gap_with_spin_orbit_eV": 6.82}, "ground_state": {"method": "r²SCAN", "program": "dft", "energy_above_hull_meV_per_atom": 0, "band_gap_eV": 6.12, "magnetic_order": "none"}, "notes_on_the_results": {"notes": ["Spin–orbit coupling doesn't change the gap in r²SCAN on this structure, and so is taken not to change HSE06's."], "on_the_method": {"known_error": "In our tests on 19 crystals other than halides to which it gave over 6 eV, HSE06 missed the measured gap, mostly an edge of absorption, by 0.65 eV on average, and was usually too narrow."}}, "run_times": {"this_property": ["HSE06 single point with band energies (26 atoms, 16 k-points, bands at 2 k-points): 11 s on 16 vCPUs (AMD EPYC).", "r²SCAN+SOC single point with band energies (26 atoms, 3×3×3 k-mesh, with a search for the band edges over many further k-points): 6 s on 16 vCPUs (AMD EPYC).", "Together these used 4.5 vCPU-minutes.", "Of these, the runs added for a study of the band edges with spin–orbit coupling (methods run: r²SCAN+SOC) used 96 vCPU-seconds.", "A calculation may also rest on runs that weren't added for it."]}}